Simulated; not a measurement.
{"formula": "Mn2Se3S", "space_group": "P-3m1", "property": "magnetic ground state among collinear orders", "method": {"name": "r²SCAN+rVV10", "program": "dft", "known_error": "On metals of V to Ni other than oxides and halides in our tests, it told rightly whether a magnet has a net moment or is an antiferromagnet in 82 of 96, made strong magnets' net moments 14% too large on average, and gave moments to 13 of 22 that have no magnetic order. Its competing phases and elements may have used any of our builds. Put on one zero, their energies agreed within 0.13 meV per atom in nine of ten, but about one magnetic run in fifty ended in another state."}, "notes": ["The moments are spins alone, and a site's is that within a sphere whose radius is about 0.4 of its atom's shortest bond.", "A label such as Mn1 counts that element's sites, in the structure's order.", "The polarisation is averaged over about 0.1 eV.", "Moments that are too large can reverse the polarisation's sign, as they do in iron.", "In our tests, without rVV10, r²SCAN made most magnetic metals' net moments too large, a few by over half. A weak moment can be several times too large, and even a large one may not be real.", "Without a U, r²SCAN+rVV10 can turn an insulating sulfide or selenide with moments into a metal, as r²SCAN did GaV₄S₈ in our tests, though most such metals had no gap in HSE06 either.", "r²SCAN's large moments on Mn made several metals' volumes over 5% too large in our tests."], "caution": "Some of these results are doubtful; see the notes after them.", "values": {"magnetic_order": "ferromagnetic", "kind_of_order_is_decided_in_this_method": true, "net_moment_μB_per_formula_unit": 6.02, "magnetisation_T": 0.58, "site_moments_μB": {"Mn1": 3.21, "Mn2": 3.22, "Se": -0.16, "S": -0.14}, "spin_polarisation_at_fermi_level_percent": 83, "list_of_orders": [{"order": "parallel spins", "energy_meV_per_magnetic_atom": 0}, {"order": "spins opposed in none of the Mn1–Mn2 pairs at 3.52 Å, none of the Mn2–Mn2 pairs at 3.52 Å and all of the Mn1–Mn1 pairs at 5.64 Å", "energy_meV_per_magnetic_atom": 16.4}, {"order": "spins opposed in 1/3 of the Mn1–Mn2 pairs at 3.52 Å, 1/3 of the Mn2–Mn2 pairs at 3.52 Å and none of the Mn1–Mn1 pairs at 5.64 Å", "energy_meV_per_magnetic_atom": 28}, {"order": "spins opposed in all of the Mn1–Mn2 pairs at 3.52 Å, none of the Mn2–Mn2 pairs at 3.52 Å and all of the Mn1–Mn1 pairs at 5.64 Å", "energy_meV_per_magnetic_atom": 41}]}, "structure": {"cell": {"a": 7.032, "c": 5.668}, "sites": [["Mn", "1a", 0, 0, 0], ["Mn", "3e", 0.5, 0, 0], ["Se", "6i", 0.1656, 0.8344, 0.2509], ["S", "2d", "1/3", "2/3", 0.7878]], "relaxed_in": "r²SCAN+rVV10", "starting_structure": "a calculated one from the Alexandria database"}, "ground_state": {"method": "r²SCAN+rVV10", "program": "dft", "energy_above_hull_meV_per_atom": 5}, "notes_on_the_results": {"notes": ["By their coarse meshes of k-points, the list's energies can be several meV off.", "This is the lowest state found from 15 collinear starts. The list's distances and energies, per Mn, are from rougher runs with fewer k-points, on the structure relaxed from parallel spins. With the two compared states relaxed and with the full k-points, the best other state lies 10.0 meV per Mn higher. The list leaves out further states, from +43 up.", "The best other state, which lay at +16.4 meV per Mn in the rougher runs, has relaxed into a structure that differs from the ground state's by a strain of up to 2.9% and shifts of up to 0.04 Å. A start with parallel spins that is relaxed from there reaches no clearly lower form.", "It isn't a half-metal: the minority spin has a gap of 0.34 eV, but the Fermi level lies 0.14 eV below it."]}}